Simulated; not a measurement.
{"formula": "Ni31Si12", "space_group": "P321", "property": "relaxed structure and ground state", "method": {"name": "vdW-DF2", "program": "VASP 6.6.1", "in_general": "The crystal is relaxed with density functional theory in VASP, a plane-wave PAW code, using vdW-DF2, a nonlocal van der Waals functional, with spin. DFT starts from a learned potential's guess (PET-MAD or PET-OMat) where that lies near the starting structure, and from the starting structure too where the guess goes far. A few collinear magnetic orders are tried wherever a moment survives, and the relaxation keeps the starting symmetry unless such an order lowers it. All this is at 0 K, for perfectly ordered crystals, without zero-point energy, spin–orbit coupling or a Hubbard U. VASP gives the energies, forces and stresses, and our own optimiser moves the atoms and the cell, with the stress corrected for the finite cutoff."}, "structure": {"cell": {"a": 6.823, "c": 12.646}, "sites": [["Ni", "1a", 0, 0, 0], ["Ni", "2c", 0, 0, 0.4042], ["Ni", "2d", "1/3", "2/3", 0.0683], ["Ni", "2d", "1/3", "2/3", 0.5754], ["Ni", "6g", 0.0357, 0.3558, 0.1946], ["Ni", "6g", 0.0381, 0.7022, 0.6984], ["Ni", "6g", 0.07, 0.6921, 0.905], ["Ni", "6g", 0.088, 0.4196, 0.4061], ["Si", "2c", 0, 0, 0.2123], ["Si", "2d", "1/3", "2/3", 0.2724], ["Si", "2d", "1/3", "2/3", 0.7741], ["Si", "3e", 0.3522, 0, 0], ["Si", "3f", 0.6797, 0, 0.5]], "relaxed_in": "vdW-DF2", "starting_structure": "a measured one from the Crystallography Open Database", "before_relaxation": {"space_group": "P321", "cell": {"a": 6.671, "c": 12.288}, "sites": [["Ni", "1a", 0, 0, 0], ["Ni", "2c", 0, 0, 0.4049], ["Ni", "2d", "1/3", "2/3", 0.0667], ["Ni", "2d", "1/3", "2/3", 0.5717], ["Ni", "6g", 0.034, 0.358, 0.1935], ["Ni", "6g", 0.038, 0.702, 0.6983], ["Ni", "6g", 0.064, 0.691, 0.9046], ["Ni", "6g", 0.079, 0.413, 0.4036], ["Si", "2c", 0, 0, 0.213], ["Si", "2d", "1/3", "2/3", 0.274], ["Si", "2d", "1/3", "2/3", 0.775], ["Si", "3e", 0.349, 0, 0], ["Si", "3f", 0.682, 0, 0.5]]}}, "values": {"volume_Å3_per_atom": 11.86, "density_g_per_cm3": 7.02, "formation_energy_eV_per_atom": -0.265, "band_gap_eV": 0.0, "magnetic_order": "none"}, "measured": ["Measured at an unlisted temperature: a = 6.671 Å and c = 12.288 Å (Frank and Schubert, Acta Crystallographica B 27, 916, 1971; COD 2106046). The relaxed volume is 7.7% larger. In the measured cell, the relaxed fractional coordinates put every atom within 0.07 Å of its measured place."], "notes_on_the_results": {"notes": ["Relaxed Ni₃₁Si₁₂: space group P321, 43 atoms in the primitive cell, 11.86 Å³ per atom, 7.02 g/cm³", "Neighbours: Ni1 has 5 Si (3 at 2.40 and 2 at 2.68 Å) and 6 Ni at 2.66 Å. Ni2 has 7 Ni (1 at 2.42, 3 at 2.53 and 3 at 2.62 Å) and 4 Si (1 at 2.43 and 3 at 2.50 Å). Ni3 has 4 Si (3 at 2.38 and 1 at 2.58 Å) and 9 Ni (3 at 2.62, 3 at 2.64 and 3 at 2.80 Å). Ni4 has 4 Si at 2.51 Å and 9 Ni (3 at 2.64, 3 at 2.65 and 3 at 2.72 Å). Ni5 has 4 Si at 2.30 to 2.48 Å and 8 Ni at 2.51 to 2.81 Å [anticuboctahedron]. Ni6 has 4 Si at 2.35 to 2.55 Å and 9 Ni at 2.53 to 2.93 Å. Ni7 has 4 Si at 2.35 to 2.80 Å and 8 Ni at 2.51 to 2.81 Å. Ni8 has 3 Si (1 at 2.34, 1 at 2.38 and 1 at 2.45 Å) and 10 Ni at 2.59 to 2.93 Å. Si1 has 11 Ni at 2.33 to 2.80 Å. Si2 and Si3 have 10 Ni at 2.30 to 2.58 Å. Si4 has 9 Ni at 2.35 to 2.47 Å. Si5 has 10 Ni at 2.34 to 2.52 Å. The shortest Si–Si distance is 3.60 Å.", "Formation energy: −0.265 eV per atom, from ferromagnetic fcc Ni (space group Fm-3m) and Si (space group Fd-3m).", "Magnetism: no moments. No lower state came from starting with parallel spins.", "Band gap (vdW-DF2): none, so it is a metal. The density of states at the Fermi level, averaged over about 0.1 eV, is 0.65 per eV per atom."]}, "run_times": {"this_calculation": ["The learned potential PET-OMat, first guess at the structure, which DFT may not use (43 atoms): 7 s on 4 vCPUs (AMD EPYC).", "VASP, vdW-DF2 single point, 4 runs (43 atoms): from 7.9 min (75 k-points, light settings) to 20 min (144 k-points) on 32 vCPUs, summing to 50 min.", "The learned potential PET-OMat, finite-difference Hessian to precondition DFT's relaxation (43 atoms): 13 s on 4 vCPUs (AMD EPYC).", "VASP, vdW-DF2 relaxation (43 atoms, 75 k-points, 4 steps): 43 min on 32 vCPUs (AMD EPYC).", "VASP, vdW-DF2 single point with band energies (43 atoms, 144 k-points, bands at 51 k-points): 42 min on 32 vCPUs (Intel Xeon).", "Together these used 72 vCPU-hours."]}}